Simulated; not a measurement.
{"formula": "NiAuZn2", "space_group": "P4/mmm", "property": "Bader charges", "method": {"name": "r²SCAN, with Bader's analysis of the density", "program": "our DFT code", "known_error": "In our tests on over 100 crystals, our DFT code's and VASP's mean charges of an element differed by 0.01 e in the median, and by about 0.3 e at most, in perchlorates, where our DFT code's match a calculation with all the electrons."}, "notes": ["A Bader charge is not an oxidation state: in a salt it's usually smaller, and in an alloy it also counts how the atoms share the space.", "Our own script averages the atoms' charges, and gives any maximum of the density on a bond between two like atoms of a non-metal or metalloid to those atoms.", "Electrons between the atoms, as in an electride, count as an atom's unless the density has a maximum there.", "The values leave out spin–orbit coupling."], "structure": {"cell": {"a": 2.979, "c": 6.12}, "sites": [["Ni", "1a", 0, 0, 0], ["Au", "1b", 0, 0, 0.5], ["Zn", "2h", 0.5, 0.5, 0.2171]], "relaxed_in": "r²SCAN", "starting_structure": "a calculated one from the Alexandria database"}, "values": {"mean_charges_e": {"Ni": -0.23, "Au": -0.57, "Zn": 0.4}, "mean_basin_volumes_Å3": {"Ni": 12.5, "Au": 19.1, "Zn": 11.3}}, "ground_state": {"method": "r²SCAN", "program": "our DFT code", "energy_above_hull_meV_per_atom": 29, "magnetic_order": "none"}, "notes_on_the_results": {"notes": ["The remaining notes are on the crystal's structure and ground state.", "The crystal's relaxation began in space group Pmmm with 4 atoms in the primitive cell, and ended within 0.03 Å of the higher symmetry of space group P4/mmm."]}, "run_times": {"this_property": ["Our DFT code, r²SCAN single point with Bader charges (4 atoms, 3,808 k-points): 43 s on 4 vCPUs (AMD EPYC)."]}}